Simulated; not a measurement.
{"formula": "USiAsO", "space_group": "Pmmn", "property": "plasma frequency and Fermi velocity", "method": {"name": "r²SCAN", "program": "The DFT code and BoltzTraP2 26.3.1", "known_error": "In our tests on 28 metals, its plasma frequencies missed the measured ones by 13% in the median and were mostly too high, most of all in the magnets Fe and FeSn, at 1.7 and 2.6 times the measured."}, "notes": ["BoltzTraP2 interpolated the bands from 11502 irreducible k-points. The sums over the Fermi surface are at 300 K, without spin–orbit coupling. The plasma frequency is Drude's, unscreened. All electrons are taken to have one mean free path λ, which isn't calculated. Correlations that make electrons heavier are left out.", "In reality an actinide's 5f bands are much changed by spin–orbit coupling and by correlation, which are left out, so these figures are only a rough guide wherever those bands reach the Fermi level.", "These are the figures of the magnetic order that is given, and can change much with that order.", "The remaining notes are on the crystal's structure and ground state.", "A partly filled 5f shell has several states in r²SCAN, and a calculation can end in one that is up to 0.1 eV per atom above the lowest, with another gap and another ranking of the magnetic orders. In our tests, r²SCAN's volumes for metals with moments on uranium ran from 4% too small to 7% too large. An order of the 5f electrons can distort a crystal far more here than it really does: in our tests it strained a cubic one by 3.5%.", "DFT can miss strong correlation in the 5f bands of uranium, so the real states at the Fermi level may be quite different.", "r²SCAN can give a metal moments that are too large, or that the real one lacks, and can choose the wrong order."], "caution": "The crystal's structure or ground state is in some doubt; see the notes after the results.", "values": {"plasma_frequency_eV": 3.14, "rms_fermi_velocity_1e5_m_per_s": 4.86, "resistivity_times_mean_free_path_1e-16_ohm_m2": 26.2, "lowest_plasma_frequency_eV": 0.38, "highest_plasma_frequency_eV": 4.23, "resistivity_times_mean_free_path_along_best_axis_1e-16_ohm_m2": 13.7, "resistivity_times_mean_free_path_along_worst_axis_1e-16_ohm_m2": 983}, "structure": {"origin_choice": 2, "cell": {"a": 3.632, "b": 3.89, "c": 10.363}, "sites": [["U", "2a", 0.25, 0.25, 0.1322], ["Si", "2b", 0.25, 0.75, 0.4433], ["As", "2a", 0.25, 0.25, 0.7266], ["O", "2b", 0.25, 0.75, 0.0008]], "relaxed_in": "r²SCAN", "starting_structure": "a calculated one from the Open Quantum Materials Database"}, "ground_state": {"method": "r²SCAN", "program": "dft", "energy_above_hull_meV_per_atom": 300, "magnetic_order": "antiferromagnetic"}, "notes_on_the_results": {"notes": ["The plasma frequency is 4.23 eV along a, 3.41 along b and 0.38 along c, with a root mean square of 3.14. On their own k-mesh, these sums have 0.29 states per eV and atom at the Fermi level.", "The resistivity times λ is 13.7 × 10⁻¹⁶ Ω m² along a, 24.9 along b and 983 along c, with a harmonic mean of 26.2.", "The remaining notes are on the crystal's structure and ground state.", "The crystal's relaxation began in space group P4/nmm with 8 atoms in the primitive cell, and didn't keep that symmetry.", "The ground state's moments on uranium are the spins alone, without the orbital moments that spin–orbit coupling brings. The real moments on uranium, and their order, may be quite different, and in many such metals they vanish.", "Against the structure on which the magnetic orders were first compared, the lowest one's relaxation strains the crystal by up to 4.3% and shifts atoms by up to 0.58 Å."]}, "run_times": {"this_property": ["r²SCAN single point with band energies, 32 runs (16 atoms, 300 k-points, spin-polarised): from 28 s (bands at 78 k-points) to 75 s (bands at 709 k-points) on 16 vCPUs (AMD EPYC), summing to 28 min.", "BoltzTraP2, band interpolation and Boltzmann transport, 4 runs (16 atoms, 18 bands): from 5 s (78 irreducible k-points) to 12 s (1,417 irreducible k-points) on 4 vCPUs (AMD EPYC), summing to 27 s.", "BoltzTraP2, band interpolation and Boltzmann transport, 2 runs (16 atoms, 18 bands): 37 s (4,033 irreducible k-points) and 9.1 min (11,502 irreducible k-points) on 32 vCPUs (AMD EPYC).", "Together these used 13 vCPU-hours."]}}